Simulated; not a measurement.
{"formula": "Mg4AgIn7", "space_group": "C2/m", "property": "relaxed structure and formation energy", "method": {"name": "r²SCAN", "program": "dft", "known_error": "On alloys and other crystals with few anions or none in our tests, it missed measured formation enthalpies by 0.05 eV per atom and volumes by 1.5% on average. Its competing phases and elements may have used any of our builds. Put on one zero, their energies agreed within 0.13 meV per atom in nine of ten, but about one magnetic run in fifty ended in another state."}, "notes": ["A learned potential took the relaxation's first steps, and DFT finished it. No distortion of lower symmetry was looked for, except any that an order of spins or orbitals brings, so the crystal may be unstable against one.", "The hull is built from a list of measured and predicted phases of these elements, in the same method. Most of those were relaxed by a learned potential and then loosely by DFT, which in a few left the potential's cell as it was.", "In our tests the cohesive energies of 22 transition metals missed by 0.4 eV per atom on average, and a compound carries its elements' errors in proportion.", "The states at the Fermi level are averaged over about 0.1 eV.", "A label such as Mg1 counts that element's sites, in the structure's order.", "The formation energy is relative to hcp Mg, fcc Ag and tetragonal In.", "Our list of phases has no other structure of this formula, so none was compared."], "structure": {"cell": {"a": 10.007, "b": 4.457, "c": 12.908, "beta": 107.29}, "sites": [["Mg", "4i", 0.3381, 0, 0.5861], ["Mg", "4i", 0.345, 0, 0.8422], ["Ag", "2a", 0, 0, 0], ["In", "2c", 0, 0, 0.5], ["In", "4i", 0.0042, 0, 0.7578], ["In", "4i", 0.3282, 0, 0.0788], ["In", "4i", 0.3262, 0, 0.3315]], "relaxed_in": "r²SCAN", "before_relaxation": {"source": "a calculated one from the Alexandria database", "space_group": "C2/m", "cell": {"a": 10.051, "b": 4.64, "c": 12.782, "beta": 107.08}, "sites": [["Mg", "4i", 0.3387, 0, 0.5873], ["Mg", "4i", 0.3502, 0, 0.8432], ["Ag", "2a", 0, 0, 0], ["In", "2c", 0, 0, 0.5], ["In", "4i", 0.0083, 0, 0.7594], ["In", "4i", 0.3224, 0, 0.079], ["In", "4i", 0.3261, 0, 0.3351]]}}, "values": {"formation_energy_eV_per_atom": -0.075, "energy_above_hull_meV_per_atom": 43, "cohesive_energy_eV_per_atom": 2.28, "band_gap_eV": 0.0, "states_at_fermi_level_per_eV_per_atom": 0.37, "unenhanced_sommerfeld_coefficient_mJ_per_K2_per_mol_of_atoms": 0.87, "density_g_per_cm3": 6.09, "volume_Å3_per_atom": 22.91, "magnetic_order": "none", "dimensions_of_bonding": 3, "is_polar": false, "nearest_neighbours_Å": {"In–In": 3.11, "Mg–Ag": 3.11, "Mg–In": 3.11}, "neighbours": {"Mg1": "9 In at 3.14 to 3.25 Å and 3 Mg (2 at 3.27 and 1 at 3.29 Å) [cuboctahedron]", "Mg2": "2 Ag at 3.11 Å, 9 In at 3.11 to 3.26 Å and 1 Mg at 3.29 Å [cuboctahedron]", "Ag": "4 Mg at 3.11 Å and 8 In (4 at 3.14 and 4 at 3.16 Å) [cuboctahedron]", "In1": "6 Mg (4 at 3.15 and 2 at 3.23 Å) and 6 In (4 at 3.24 and 2 at 3.32 Å) [cuboctahedron]", "In2": "5 Mg (2 at 3.12, 2 at 3.23 and 1 at 3.26 Å), 1 Ag at 3.14 Å and 6 In at 3.16 to 3.32 Å [cuboctahedron]", "In3": "5 In (2 at 3.11, 2 at 3.18 and 1 at 3.27 Å), 4 Mg (1 at 3.11, 1 at 3.12 and 2 at 3.17 Å) and 3 Ag (1 at 3.14 and 2 at 3.16 Å) [cuboctahedron]", "In4": "6 Mg at 3.14 to 3.26 Å and 6 In at 3.16 to 3.27 Å [cuboctahedron]"}, "lowest_mixture_of_other_formulas": [{"formula": "Mg2In5", "space_group": "P4/mbm", "share_of_atoms": 0.5, "formation_energy_eV_per_atom": -0.096, "structure_is_by_analogy": true}, {"formula": "MgAgIn", "space_group": "P-62m", "share_of_atoms": 0.25, "formation_energy_eV_per_atom": -0.159, "structure_is_from": "Alexandria"}, {"formula": "Mg3In4", "space_group": "Cmmm", "share_of_atoms": 0.25, "formation_energy_eV_per_atom": -0.123, "structure_is_by_analogy": true}], "energy_above_that_mixture_meV_per_atom": 43}, "notes_on_the_results": {"notes": ["The relaxed crystal is itself among the listed phases, one from Alexandria.", "No moments survive from a start with parallel spins."]}, "run_times": {"relaxation_and_ground_state": ["The learned potential PET-MAD, first guess at the structure, which DFT may not use (12 atoms): 16 s on 4 vCPUs (AMD EPYC).", "r²SCAN single point, 2 runs (12 atoms): 16 s (144 k-points, light settings) and 19 s (36 k-points, spin-polarised) on 4 vCPUs (AMD EPYC).", "r²SCAN single point, 2 runs (12 atoms): 10 s (144 k-points, spin-polarised, light settings) and 15 s (400 k-points) on 16 vCPUs (AMD EPYC).", "r²SCAN relaxation, 2 runs (12 atoms): 13 s (144 k-points, 5 steps) and 28 s (400 k-points, 6 steps) on 16 vCPUs (AMD EPYC).", "r²SCAN single point with band energies (12 atoms, 189 k-points, bands at 236 k-points): 21 s on 16 vCPUs (AMD EPYC).", "Together these used 27 vCPU-minutes."]}}